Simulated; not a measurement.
{"formula": "Ta2NbPt8", "space_group": "C2/m", "property": "plasma frequency and Fermi velocity", "method": {"name": "r²SCAN", "program": "The DFT code and BoltzTraP2 26.3.1", "known_error": "In our tests on 28 metals, its plasma frequencies missed the measured ones by 13% in the median and were mostly too high, most of all in the magnets Fe and FeSn, at 1.7 and 2.6 times the measured."}, "notes": ["BoltzTraP2 interpolated the bands from 7352 irreducible k-points. The sums over the Fermi surface are at 300 K, without spin–orbit coupling. The plasma frequency is Drude's, unscreened. All electrons are taken to have one mean free path λ, which isn't calculated. Correlations that make electrons heavier are left out."], "structure": {"cell": {"a": 14.272, "b": 4, "c": 6.442, "beta": 108.11}, "sites": [["Ta", "4i", 0.282, 0, 0.3444], ["Nb", "2a", 0, 0, 0], ["Pt", "4i", 0.1039, 0, 0.4441], ["Pt", "4i", 0.1795, 0, 0.9091], ["Pt", "4i", 0.3586, 0, 0.8098], ["Pt", "4i", 0.4587, 0, 0.2665]], "relaxed_in": "r²SCAN", "starting_structure": "a calculated one from the Alexandria database"}, "values": {"plasma_frequency_eV": 2.56, "rms_fermi_velocity_1e5_m_per_s": 3.22, "resistivity_times_mean_free_path_1e-16_ohm_m2": 26.6, "lowest_plasma_frequency_eV": 2.13, "highest_plasma_frequency_eV": 3.23, "resistivity_times_mean_free_path_along_best_axis_1e-16_ohm_m2": 16.9, "resistivity_times_mean_free_path_along_worst_axis_1e-16_ohm_m2": 39.2}, "ground_state": {"method": "r²SCAN", "program": "dft", "energy_above_hull_meV_per_atom": 63, "magnetic_order": "none"}, "notes_on_the_results": {"notes": ["The plasma frequency is 3.23 eV along b, 2.18 at 11° from the normal to the bc plane and 2.13 at 11° from c, with a root mean square of 2.56. On their own k-mesh, these sums have 0.39 states per eV and atom at the Fermi level.", "The resistivity times λ is 16.9 × 10⁻¹⁶ Ω m² along b, 35.9 at 4° from c and 39.2 at 4° from the normal to the bc plane, with a harmonic mean of 26.6."]}, "run_times": {"this_property": ["r²SCAN single point with band energies, 17 runs (11 atoms, 270 k-points): from 7 s (bands at 121 k-points) to 68 s (bands at 1,050 k-points) on 16 vCPUs, summing to 8.3 min.", "BoltzTraP2, band interpolation and Boltzmann transport, 4 runs (11 atoms): from 3 s (5 bands, 121 irreducible k-points) to 28 s (6 bands, 2,577 irreducible k-points) on 4 vCPUs (Intel Xeon), summing to 39 s.", "BoltzTraP2, band interpolation and Boltzmann transport (11 atoms, 6 bands, 7,352 irreducible k-points): 2.6 min on 32 vCPUs (AMD EPYC).", "Together these used 3.6 vCPU-hours."]}}